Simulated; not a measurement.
{"formula": "V2OF8", "space_group": "P2/c", "property": "band gap", "method": {"name": "HSE06, without phonons or spin–orbit coupling, but for the values that name the coupling", "program": "dft"}, "notes": ["Coordinates of k are in the reciprocal axes of the conventional cell."], "caution": "The crystal's structure or ground state is in some doubt; see the notes after the results.", "values": {"band_gap_eV": 4.04, "gap_type": "indirect, but nearly direct", "valence_top_at": "zone-boundary point k = (0, 0.5, 0)", "conduction_bottom_at": "zone-boundary point k = (0.5, 0.5, 0)", "least_direct_gap_eV": 4.06, "least_direct_gap_at": "zone-boundary point k = (0, 0.5, 0)", "band_gap_with_spin_orbit_eV": 4.04}, "structure": {"cell": {"a": 8.255, "b": 4.907, "c": 14.493, "beta": 105.98}, "sites": [["V", "4g", 0.0393, 0.0681, 0.1565], ["V", "4g", 0.4208, 0.2345, 0.621], ["O", "4g", 0.1965, 0.0718, 0.6287], ["F", "2e", 0, 0.8005, 0.25], ["F", "2f", 0.5, 0.9285, 0.25], ["F", "4g", 0.0202, 0.3793, 0.1004], ["F", "4g", 0.1313, 0.0836, 0.9235], ["F", "4g", 0.1516, 0.2122, 0.2742], ["F", "4g", 0.3266, 0.3611, 0.5103], ["F", "4g", 0.3552, 0.4968, 0.6818], ["F", "4g", 0.3809, 0.3487, 0.8664], ["F", "4g", 0.4511, 0.0915, 0.0831]], "relaxed_in": "r²SCAN+rVV10", "starting_structure": "a calculated one from the Materials Project"}, "ground_state": {"method": "r²SCAN+rVV10", "program": "dft", "energy_above_hull_meV_per_atom": 18, "band_gap_eV": 2.71, "magnetic_order": "none"}, "notes_on_the_results": {"notes": ["Spin–orbit coupling doesn't change the gap in r²SCAN on this structure, and so is taken not to change HSE06's.", "The remaining notes are on the crystal's structure and ground state.", "The crystal's relaxation moved far from the starting structure."], "on_the_method": {"known_error": "In our tests on 35 oxides of early transition metals to which it gave over 4 eV, HSE06's gap was always wider than the measured one, mostly an edge of absorption, by 1.0 eV on average."}}, "run_times": {"this_property": ["HSE06 single point with band energies (44 atoms, 18 k-points, bands at 8 k-points): 49 s on 32 vCPUs (Intel Xeon).", "r²SCAN single point (44 atoms, 18 k-points): 25 s on 4 vCPUs (Intel Xeon 6975P-C).", "r²SCAN single point (44 atoms, 80 k-points): 16 s on 16 vCPUs (AMD EPYC).", "r²SCAN single point with band energies, 2 runs (44 atoms, 18 k-points): 26 s (bands at 69 k-points) and 27 s (bands at 55 k-points) on 16 vCPUs (AMD EPYC).", "r²SCAN+SOC single point with band energies (44 atoms, 18 k-points, with a search for the band edges over many further k-points): 39 s on 16 vCPUs (AMD EPYC).", "Together these used 57 vCPU-minutes.", "Of these, the runs added for a study of the band edges with spin–orbit coupling (methods run: r²SCAN, r²SCAN+SOC) used 30 vCPU-minutes.", "A calculation may also rest on runs that weren't added for it."]}}